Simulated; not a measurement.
{"formula": "Mg2MnF6", "space_group": "P4_2/mnm", "property": "orbital make-up of the electronic states", "method": {"name": "r²SCAN+U (U = 1.7 eV on Mn), with Löwdin's projections of the states", "program": "our DFT code", "known_error": "In our tests on eleven compounds of Cr to Ni, VASP's U, which acts on other orbitals than our DFT code's, gave the d states 1 to 9 points more of the valence edge, in one made the lowest empty state another band's, and moved the d states' centre up by up to 0.4 eV and the anion's p down by up to 0.6 in the five where those were compared, while another choice of orbitals often changes a share by 10 to 60% of itself."}, "notes": ["Our DFT code projects the states on free atoms' orbitals, made orthogonal by Löwdin's method, and our own script averages over energy, so counts and shares are approximate.", "A shell's centre is the mean energy of the middle 80% of its filled states, over all its element's atoms, and its marks are the means around their 10% and 90% points. Its count includes its share of the bonds, so a formally empty shell has one too.", "What a shell has below the lowest energy that is counted, as in the 2s bands of N, O and F, is left out, so its count can be short.", "Energies are from the valence-band top, and states are counted down to −12 eV. A shell may have gaps between its marks, so its centre is a mean and needn't be a level. Weight in a distant band can pull a mark far out, and the centre too.", "The U lowers the filled states of the shell that it acts on and raises the empty ones, so these figures depend on its size.", "The shares of the highest filled and the lowest empty state are means over any states that are degenerate with them. Those within 0.3 eV can differ, since a flatter band nearby can outweigh that state.", "The remaining notes are on the crystal's structure and ground state.", "In our tests on five chlorides and bromides, the gap in r²SCAN with a U was up to 1.5 eV too narrow. We have tested no fluoride, whose gap may be several eV too narrow.", "r²SCAN+U can choose the wrong magnetic order, or give one to a crystal that really has none."], "caution": "Some of these results are doubtful; see the notes after them.", "values": {"filled_shells": {"Mn 3d": {"electrons_per_atom": 5.1, "centre_eV": -1.73, "lower_mark_eV": -5.2, "upper_mark_eV": -0.2}, "F 2p": {"electrons_per_atom": 5.8, "centre_eV": -4.48, "lower_mark_eV": -5.9, "upper_mark_eV": -3.3}}, "shares_within_0.3_eV_of_the_valence_band_top_percent": {"Mn 3d": 71, "F 2p": 27, "the rest": 2}, "shares_within_0.3_eV_of_the_conduction_band_bottom_percent": {"F 2p": 2, "the rest": 98}, "shares_of_the_highest_filled_state_percent": {"Mn 3d": 68, "F 2p": 30, "the rest": 2}, "shares_of_the_lowest_empty_state_percent": {"F 2p": 1, "the rest": 99}, "other_spins_edge_below_the_valence_band_top_eV": 2.87, "other_spins_edge_above_the_conduction_band_bottom_eV": 0.49, "top_and_bottom_have_opposite_spins": false}, "structure": {"cell": {"a": 4.717, "c": 9.39}, "sites": [["Mg", "4e", 0, 0, 0.3328], ["Mn", "2a", 0, 0, 0], ["F", "4f", 0.3135, 0.3135, 0], ["F", "8j", 0.2979, 0.2979, 0.3244]], "relaxed_in": "r²SCAN+U (U = 1.7 eV on Mn)", "starting_structure": "a guess, made by putting other elements into a known structure and scaling its cell"}, "ground_state": {"method": "r²SCAN+U", "program": "our DFT code", "energy_above_hull_meV_per_atom": 7, "magnetic_order": "ferromagnetic", "kind_of_order_is_decided_in_this_method": false}, "notes_on_the_results": {"notes": ["The rest of the states lies in shells that aren't named, such as most elements' outer s, or in no orbital, as between the atoms. At the conduction-band bottom it is so large that the named shells are a poor description. Most metals' empty p shells aren't projected on, so their neighbours' counts and shares take in part of that weight.", "The remaining notes are on the crystal's structure and ground state.", "The magnetic order is undecided, since the lowest states are too close to rank with confidence.", "The gap depends on the order: in r²SCAN+U and on the same k-points, another state, with opposed spins and no net moment, has a gap that is 0.37 eV wider."]}, "run_times": {"this_property": ["Our DFT code, r²SCAN+U single point with density of states (18 atoms, 108 k-points, 864-point k-mesh for the density of states, spin-polarised): 35 s on 16 vCPUs (AMD EPYC)."]}}